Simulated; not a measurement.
{"material": "amorphous SiO₂/largely crystalline HfO₂ with an oxide layer of 75% U and 25% Al", "family": "dipole layers between amorphous silica and largely crystalline hafnia", "design": {"dopant": "U", "codopant": "Al", "share": 25}, "added_cations_1e14_per_cm2": {"Al": 1.81, "U": 5.44}, "method": "Learned potentials made this structure. NEP89 quenched the two films, and PET-MAD relaxed them, and then, with every mass set to 25 u, melted the middle of the stack at 5000 K, held it at 3200 K for 4.5 ps, cooled it to 1400 K in 9 ps and then to 100 K, and relaxed it. r²SCAN at 500 eV (PAW, Γ point, dipole correction) then relaxed it for up to 12 steps, towards 0.12 eV/Å. Atoms tagged 0 stayed where the potentials put them, and those tagged 2 moved as one body. The undoped stacks' and crystalline oxides' values were calculated beforehand in the DFT code, with the same PAW files. A threshold shift is the vacuum step of a blank, which is the same stack with a layer of HfO₂, less this stack's.", "check_against_measurements": "This method missed its check: for six elements, differences between mean shifts were 0.32 V off, where 0.25 was allowed and predicting no change gives 0.44. That supports a large change's direction, and not its size. The other quantities are unchecked. Measured with Al alone, in other stacks: +40 mV for each 10¹⁴/cm² (Suarez-Segovia et al., IEEE Electron Device Letters), and +0.12 V for 0.56 nm of its oxide (Zheng et al., IEEE Transactions on Electron Devices, 2022). No measured shift was compared for U.", "limits": "There is no silicon channel, gate metal or fixed charge, and the layer was put at the interface by hand. The potentials have no explicit long-range electrostatics. PET-MAD's energies favour large dipoles more than r²SCAN's do, so it probably exaggerates differences between layers. The slab's free faces can set its gap. The melt's height is fixed by an assumed volume for each oxide, which the added thickness mostly repeats.", "note": "This is one small glass. Its step scatters from glass to glass by 0.6 to 1.2 V, depending on the layer, so only the mean of many is a prediction. A state's shares are as the DFT code divides it among the atoms, and another division would give other shares.", "zero_of_the_shifts": "The blank only adds HfO₂ to HfO₂, which should shift nothing, yet its vacuum step lies 0.26 ± 0.05 V from that of the stack with no layer, for an unknown cause. So the zero of these shifts is unsure by about that much, and those from the blank were mostly more negative than the measured ones. This layer's mean shift is negative from the blank and positive from the stack with no layer, so the calculation doesn't show which way it moves a threshold.", "threshold_shift_of_all_cells_V": {"mean": -0.113, "standard_error": 0.063, "cells": 118, "mean_from_the_stack_with_no_layer": 0.161}, "r2SCAN": {"vacuum_step_hafnia_less_silica_eV": -1.882, "slab_gap_eV": 1.673, "highest_filled_state_shares": {"O": 0.86, "Si": 0.01, "Hf": 0.02, "U": 0.11, "Al": 0.0}, "lowest_empty_state_shares": {"O": 0.11, "Si": 0.0, "Hf": 0.0, "U": 0.89, "Al": 0.0}, "threshold_shift_V": 0.616, "largest_force_left_eV_per_angstrom": 0.928, "dopants": {"Al": {"effective_coordination_number": 4.8, "oxygen_bond_angstrom": 1.846, "share_of_its_oxygens_on_Si": 0.1, "share_of_its_oxygens_on_Hf": 0.9}, "U": {"effective_coordination_number": 4.41, "oxygen_bond_angstrom": 2.005, "share_of_its_oxygens_on_Si": 0.15, "share_of_its_oxygens_on_Hf": 0.58}}, "Si_O_Si_bridges": 40, "oxygens_on_one_Si": 17, "O_O_bonds": 0}, "structure_from_the_learned_potentials": {"cell_angstrom": [10.5, 10.5, 30.0], "elements": "O O Si O O O O O O Si Si O Si Si Si O O O Si O O O Si O O O Si Si O O Si O O O Si O Si O O Si O O O O O Si O Si O Si Si O O Si Si Si O O O O O Si O O O O Si Si O O O O Hf O O Hf Hf O O Hf O O O Hf O O O O O O O O O Hf O O O Hf Hf O O Hf O Hf O O Hf O Hf O Hf O O O Hf O Hf Hf O O O O O Hf Hf O Hf Hf Hf Hf O O O O O O Hf O O O O Hf O O U O O O O O O O O Al U O O U U O Al O O U O O O O O O O U O", "tags": "01111011100000101111101111100001011011100010001001100011011011101101010121122121111122211211222211222111122221212111122222112112111111221122222211111111111111111111111111111", "positions_angstrom": [[4.499, 5.243, 8.113], [1.872, 2.413, 9.808], [8.305, 7.774, 12.252], [0.905, 8.581, 15.704], [4.727, 9.37, 11.761], [5.368, 9.921, 7.943], [1.408, 3.96, 14.396], [3.85, 3.779, 10.263], [2.494, 8.117, 11.942], [0.792, 3.009, 8.763], [7.914, 2.068, 6.489], [8.447, 5.785, 8.622], [2.76, 0.124, 5.749], [0.438, 2.083, 5.978], [9.041, 6.836, 9.67], [2.792, 8.955, 5.335], [10.324, 5.587, 15.596], [0.071, 6.63, 10.07], [1.116, 5.518, 14.626], [0.167, 1.686, 11.864], [7.208, 9.977, 19.083], [0.823, 3.657, 5.594], [6.272, 9.694, 11.839], [5.992, 1.431, 9.892], [8.935, 8.37, 9.076], [9.5, 0.391, 9.88], [2.497, 3.317, 11.011], [3.788, 9.513, 8.136], [1.086, 4.467, 8.044], [6.609, 2.054, 5.484], [2.963, 7.455, 6.166], [1.05, 6.49, 13.362], [4.731, 3.863, 5.859], [5.966, 3.269, 11.939], [4.231, 5.273, 9.702], [4.02, 1.155, 5.33], [5.559, 4.841, 12.077], [0.989, 0.754, 14.153], [7.774, 1.789, 15.95], [8.201, 5.135, 7.165], [9.337, 1.757, 5.736], [6.716, 5.608, 6.596], [2.157, 2.738, 18.01], [8.079, 3.522, 7.193], [2.84, 0.066, 7.368], [6.01, 0.874, 8.358], [3.465, 2.041, 15.189], [5.057, 2.26, 6.016], [9.622, 5.495, 6.395], [9.597, 1.819, 10.67], [6.598, 1.931, 11.334], [3.342, 8.028, 7.643], [1.396, 0.926, 5.288], [5.08, 5.308, 6.584], [1.468, 1.183, 12.68], [3.951, 0.593, 20.717], [7.493, 1.018, 7.679], [2.625, 2.456, 12.473], [4.055, 4.816, 12.728], [1.676, 6.366, 6.183], [3.053, 6.291, 10.016], [8.747, 9.516, 10.204], [9.915, 2.996, 9.602], [4.261, 6.503, 5.785], [3.316, 9.56, 9.678], [2.302, 0.089, 11.869], [0.707, 5.04, 6.532], [3.194, 9.385, 11.279], [0.707, 1.94, 7.56], [5.553, 5.583, 10.624], [5.08, 1.998, 7.629], [7.031, 7.842, 15.368], [9.127, 4.676, 23.173], [5.445, 10.448, 21.048], [5.342, 6.963, 17.166], [3.875, 2.089, 24.278], [7.375, 2.09, 24.28], [0.459, 9.542, 19.321], [5.624, 6.038, 24.653], [2.375, 8.85, 19.21], [4.466, 7.542, 14.388], [3.841, 2.14, 20.242], [9.013, 10.074, 21.044], [3.347, 3.735, 14.227], [0.371, 8.812, 22.897], [9.128, 3.233, 24.702], [3.875, 8.811, 22.894], [1.173, 2.319, 20.183], [4.354, 7.836, 19.821], [3.879, 6.09, 22.694], [5.634, 5.331, 21.059], [9.329, 1.711, 19.708], [7.37, 8.81, 22.895], [9.12, 9.924, 23.18], [7.373, 6.091, 22.694], [9.121, 0.79, 24.652], [2.18, 4.698, 21.065], [0.325, 5.823, 20.5], [5.623, 9.928, 23.183], [7.38, 3.561, 22.886], [2.124, 3.231, 24.696], [0.051, 2.868, 18.402], [10.478, 2.111, 16.472], [5.712, 3.383, 19.199], [7.097, 7.581, 19.23], [0.376, 6.092, 22.693], [5.628, 4.678, 23.171], [5.624, 0.793, 24.659], [0.372, 7.335, 24.283], [9.119, 4.801, 21.073], [3.874, 7.336, 24.283], [4.768, 2.384, 17.474], [9.119, 8.479, 24.707], [2.491, 6.051, 15.389], [1.561, 6.446, 11.308], [1.931, 7.159, 20.196], [7.531, 5.938, 20.389], [0.374, 2.088, 24.277], [2.123, 6.036, 24.649], [3.878, 3.56, 22.884], [2.124, 0.789, 24.65], [0.371, 0.841, 22.693], [8.918, 3.349, 13.863], [7.388, 1.036, 20.44], [7.37, 7.335, 24.284], [9.285, 7.671, 17.413], [0.008, 0.153, 15.853], [2.123, 9.923, 23.178], [8.916, 8.871, 19.062], [3.782, 6.014, 20.558], [6.355, 2.635, 20.869], [0.568, 4.702, 18.923], [6.923, 1.844, 18.573], [5.935, 10.081, 16.951], [3.881, 0.841, 22.695], [2.123, 8.478, 24.705], [0.288, 0.625, 20.626], [3.864, 10.387, 19.057], [7.371, 0.841, 22.696], [0.376, 3.561, 22.882], [5.62, 8.482, 24.712], [2.127, 4.675, 23.171], [9.124, 6.038, 24.651], [5.626, 3.235, 24.698], [2.784, 8.149, 15.15], [8.128, 6.73, 11.028], [2.414, 10.285, 20.997], [9.398, 7.192, 20.164], [3.89, 4.539, 19.211], [1.485, 4.474, 11.404], [7.796, 5.505, 15.737], [3.17, 8.366, 17.49], [8.947, 3.821, 17.502], [7.434, 0.686, 17.315], [9.181, 7.487, 15.482], [8.168, 2.205, 11.241], [9.169, 9.418, 14.943], [8.877, 3.505, 15.64], [5.484, 8.629, 18.232], [9.302, 8.934, 11.644], [2.591, 3.344, 19.717], [9.068, 10.362, 17.435], [6.384, 0.712, 12.39], [3.358, 1.227, 17.038], [4.926, 4.558, 15.319], [7.031, 4.786, 18.924], [3.443, 9.905, 15.271], [7.128, 9.659, 10.424], [6.474, 5.603, 13.173], [8.952, 7.045, 13.536], [1.696, 0.207, 17.145], [5.974, 6.212, 15.164], [6.951, 8.525, 12.728]]}, "structure_after_r2SCAN": {"cell_angstrom": [10.5, 10.5, 30.0], "elements": "O O Si O O O O O O Si Si O Si Si Si O O O Si O O O Si O O O Si Si O O Si O O O Si O Si O O Si O O O O O Si O Si O Si Si O O Si Si Si O O O O O Si O O O O Si Si O O O O Hf O O Hf Hf O O Hf O O O Hf O O O O O O O O O Hf O O O Hf Hf O O Hf O Hf O O Hf O Hf O Hf O O O Hf O Hf Hf O O O O O Hf Hf O Hf Hf Hf Hf O O O O O O Hf O O O O Hf O O U O O O O O O O O Al U O O U U O Al O O U O O O O O O O U O", "tags": "01111011100000101111101111100001011011100010001001100011011011101101010121122121111122211211222211222111122221212111122222112112111111221122222211111111111111111111111111111", "positions_angstrom": [[4.499, 5.243, 8.113], [1.89, 2.417, 9.774], [8.45, 7.749, 12.268], [1.118, 8.656, 15.536], [4.792, 9.193, 11.789], [5.368, 9.921, 7.943], [2.164, 3.946, 14.796], [3.88, 3.751, 10.247], [2.443, 8.159, 11.934], [0.792, 3.009, 8.763], [7.914, 2.068, 6.489], [8.447, 5.785, 8.622], [2.76, 0.124, 5.749], [0.438, 2.083, 5.978], [9.121, 6.795, 9.674], [2.792, 8.955, 5.335], [10.592, 5.415, 15.454], [0.142, 6.566, 10.139], [1.61, 5.437, 14.868], [0.182, 1.594, 11.759], [7.944, 9.66, 18.971], [0.823, 3.657, 5.594], [6.336, 9.542, 11.888], [6.006, 1.363, 9.922], [9.043, 8.334, 9.085], [9.369, 0.406, 9.839], [2.512, 3.318, 10.96], [3.788, 9.513, 8.136], [1.086, 4.467, 8.044], [6.609, 2.054, 5.484], [2.963, 7.455, 6.166], [1.684, 6.394, 13.589], [4.731, 3.863, 5.859], [5.835, 3.088, 12.06], [4.321, 5.23, 9.709], [4.02, 1.155, 5.33], [5.683, 4.752, 12.072], [1.139, 0.749, 14.021], [8.871, 1.2, 15.891], [8.201, 5.135, 7.165], [9.337, 1.757, 5.736], [6.716, 5.608, 6.596], [2.918, 2.406, 18.015], [8.079, 3.522, 7.193], [2.84, 0.066, 7.368], [6.01, 0.874, 8.358], [4.071, 1.659, 15.068], [5.057, 2.26, 6.016], [9.622, 5.495, 6.395], [9.544, 1.811, 10.642], [6.595, 1.821, 11.376], [3.342, 8.028, 7.643], [1.396, 0.926, 5.288], [5.08, 5.308, 6.584], [1.516, 1.139, 12.528], [4.76, 0.358, 20.676], [7.493, 1.018, 7.679], [2.653, 2.423, 12.384], [4.207, 4.832, 12.754], [1.676, 6.366, 6.183], [3.187, 6.272, 10.133], [8.759, 9.471, 10.194], [9.912, 2.997, 9.607], [4.261, 6.503, 5.785], [3.39, 9.522, 9.682], [2.437, 0.118, 11.746], [0.707, 5.04, 6.532], [3.27, 9.339, 11.268], [0.707, 1.94, 7.56], [5.694, 5.423, 10.592], [5.08, 1.998, 7.629], [7.526, 7.394, 15.778], [9.947, 4.397, 23.116], [6.256, 10.203, 20.988], [5.804, 6.418, 17.363], [4.695, 1.811, 24.221], [8.195, 1.812, 24.223], [1.316, 9.283, 19.256], [6.444, 5.76, 24.596], [3.258, 8.626, 19.196], [4.863, 7.093, 14.669], [4.652, 1.925, 20.252], [9.811, 9.775, 20.959], [3.822, 3.319, 14.0], [1.191, 8.534, 22.84], [9.948, 2.955, 24.645], [4.695, 8.533, 22.837], [1.956, 2.066, 20.178], [5.131, 7.619, 19.708], [4.699, 5.812, 22.638], [6.432, 5.054, 21.016], [10.103, 1.444, 19.688], [8.189, 8.532, 22.838], [9.94, 9.646, 23.123], [8.193, 5.813, 22.638], [9.94, 0.511, 24.596], [3.005, 4.44, 21.009], [1.157, 5.586, 20.46], [6.443, 9.65, 23.126], [8.2, 3.283, 22.83], [2.944, 2.953, 24.639], [0.81, 2.661, 18.432], [11.254, 2.03, 16.482], [6.472, 3.087, 19.138], [7.853, 7.272, 19.196], [1.195, 5.814, 22.636], [6.448, 4.4, 23.114], [6.444, 0.515, 24.602], [1.192, 7.056, 24.226], [9.95, 4.52, 21.005], [4.694, 7.058, 24.226], [5.479, 2.1, 17.372], [9.939, 8.201, 24.65], [2.502, 6.302, 15.974], [1.668, 6.416, 11.37], [2.756, 6.902, 20.134], [8.336, 5.614, 20.354], [1.193, 1.81, 24.22], [2.943, 5.758, 24.592], [4.697, 3.282, 22.828], [2.943, 0.511, 24.593], [1.191, 0.563, 22.637], [9.577, 3.12, 13.929], [8.152, 0.747, 20.38], [8.19, 7.057, 24.227], [9.832, 7.407, 17.355], [0.308, 0.154, 15.748], [2.943, 9.645, 23.121], [9.731, 8.594, 19.047], [4.605, 5.764, 20.479], [7.181, 2.368, 20.792], [1.397, 4.469, 18.877], [7.681, 1.557, 18.475], [6.674, 9.824, 16.862], [4.701, 0.563, 22.639], [2.943, 8.2, 24.649], [1.087, 0.354, 20.571], [4.619, 10.235, 19.023], [8.191, 0.563, 22.64], [1.195, 3.283, 22.826], [6.44, 8.204, 24.655], [2.947, 4.397, 23.114], [9.944, 5.76, 24.594], [6.446, 2.957, 24.641], [3.122, 8.048, 15.204], [8.206, 6.737, 11.034], [3.229, 10.012, 20.961], [10.207, 6.906, 20.087], [4.673, 4.275, 19.144], [1.522, 4.448, 11.456], [7.85, 4.673, 15.706], [3.98, 8.427, 17.321], [9.657, 3.586, 17.542], [8.206, 0.313, 17.327], [9.684, 7.48, 15.406], [8.142, 2.24, 11.291], [9.31, 9.302, 14.922], [9.554, 3.275, 15.696], [6.364, 8.18, 18.0], [9.362, 8.969, 11.644], [3.385, 3.085, 19.697], [9.878, 10.044, 17.523], [6.439, 0.578, 12.412], [4.064, 0.958, 16.949], [5.108, 4.228, 15.263], [7.769, 4.51, 18.886], [3.838, 9.597, 14.581], [7.137, 9.507, 10.451], [6.74, 5.381, 13.116], [9.27, 7.003, 13.44], [2.393, 0.066, 16.73], [6.335, 5.792, 15.198], [7.077, 8.43, 12.824]]}, "run_times": ["melt and quench of 2 cells with the learned potential PET-MAD, 64 runs (173 atoms): 2,999 to 6,741 s each on 4 vCPUs (AMD EPYC, Intel Xeon).", "r²SCAN relaxation, 126 runs (173 atoms): 633 to 6,068 s each on 16 vCPUs (AMD EPYC, Intel Xeon).", "HSE06 single point, 4 runs (173 atoms): 687 to 966 s each on 16 vCPUs (AMD EPYC, Intel Xeon)."]}